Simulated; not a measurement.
{"series": "Bi in the voids of amorphous W–N", "what_changes": "the share of N", "about": "These values are gathered from the members' own records, and the series may have further members that aren't given here. A pair of members is compared in the methods that have both. The methods disagree on it if two put it in opposite orders, each by more than any stated margin, and it's otherwise too close to tell if one is within that margin. Signs are counted likewise. A percentage is null where the mean size is within the margin. Agreement between methods doesn't show that they're right.", "quantities": [{"quantity": "the mean solution energy of an extra atom that was put into a void, against its element, in eV", "methods_and_checks": ["Plane-wave PAW DFT, on paths that a learned potential proposed, in cells of 100 to 120 atoms that learned potentials quenched. The other methods are single points on them, and PBEsol's and RPBE's are scaled to their own volumes. This missed its check. It rests on three loose measurements of Cu's activation energy, with a mark of 25% on average. The last probably includes the energy of solution, and our mean top over the element is 58% under it. We found no value that we could use for amorphous Ta–N, Ta–Si–N, Ti–Si–N, W–N or a carbide. In 32 scored cases in metallic glasses the same barrier was on average 53% off, and too low in all. So these single hops' barriers and rates shouldn't be taken for those of long-range diffusion. No solution energy was checked. Sites differ, so in nitrides and carbides a case's mean solution energy has a standard error of about 0.24 eV (34% of its typical size), and its mean barrier one of 0.23 eV (18%). In other hosts those are 0.16 eV (26%) and 0.18 eV (16%)."], "members": [{"member": "amorphous W₄N", "note": "In 2 of 6 places it took a host atom's site. Its record has doubts on 1 of 6 places.", "r²SCAN": 3.34, "PBEsol": 3.01, "RPBE": 3.26}, {"member": "amorphous W₂N", "note": "In 1 of 6 places it took a host atom's site. Its record has doubts on 2 of 6 places.", "PBEsol": 1.53, "RPBE": 2.11}, {"member": "amorphous WN", "note": "Its record has doubts on 2 of 6 places.", "r²SCAN": 2.2, "PBEsol": 1.57, "RPBE": 2.27}]}, {"quantity": "the mean barrier of the lowest single hop that was found from where it came to rest, in eV", "methods_and_checks": ["Plane-wave PAW DFT, on paths that a learned potential proposed, in cells of 100 to 120 atoms that learned potentials quenched. The other methods are single points on them, and PBEsol's and RPBE's are scaled to their own volumes. This missed its check. It rests on three loose measurements of Cu's activation energy, with a mark of 25% on average. The last probably includes the energy of solution, and our mean top over the element is 58% under it. We found no value that we could use for amorphous Ta–N, Ta–Si–N, Ti–Si–N, W–N or a carbide. In 32 scored cases in metallic glasses the same barrier was on average 53% off, and too low in all. So these single hops' barriers and rates shouldn't be taken for those of long-range diffusion. No solution energy was checked. Sites differ, so in nitrides and carbides a case's mean solution energy has a standard error of about 0.24 eV (34% of its typical size), and its mean barrier one of 0.23 eV (18%). In other hosts those are 0.16 eV (26%) and 0.18 eV (16%)."], "members": [{"member": "amorphous W₄N", "note": "In 2 of 6 places it took a host atom's site. Its record has doubts on 1 of 6 places.", "PBEsol": 1.94, "RPBE": 1.88}, {"member": "amorphous W₂N", "note": "In 1 of 6 places it took a host atom's site. Its record has doubts on 2 of 6 places.", "r²SCAN": 3.24, "PBEsol": 3.41, "RPBE": 2.99}, {"member": "amorphous WN", "note": "Its record has doubts on 2 of 6 places.", "r²SCAN": 2.65, "PBEsol": 2.69, "RPBE": 2.43}]}, {"quantity": "the mean energy at that hop's top, against the guest's element, in eV", "methods_and_checks": ["Plane-wave PAW DFT, on paths that a learned potential proposed, in cells of 100 to 120 atoms that learned potentials quenched. The other methods are single points on them, and PBEsol's and RPBE's are scaled to their own volumes. This missed its check. It rests on three loose measurements of Cu's activation energy, with a mark of 25% on average. The last probably includes the energy of solution, and our mean top over the element is 58% under it. We found no value that we could use for amorphous Ta–N, Ta–Si–N, Ti–Si–N, W–N or a carbide. In 32 scored cases in metallic glasses the same barrier was on average 53% off, and too low in all. So these single hops' barriers and rates shouldn't be taken for those of long-range diffusion. No solution energy was checked. Sites differ, so in nitrides and carbides a case's mean solution energy has a standard error of about 0.24 eV (34% of its typical size), and its mean barrier one of 0.23 eV (18%). In other hosts those are 0.16 eV (26%) and 0.18 eV (16%)."], "members": [{"member": "amorphous W₄N", "note": "In 2 of 6 places it took a host atom's site. Its record has doubts on 1 of 6 places.", "r²SCAN": 5.41, "PBEsol": 4.96, "RPBE": 5.14}, {"member": "amorphous W₂N", "note": "In 1 of 6 places it took a host atom's site. Its record has doubts on 2 of 6 places.", "r²SCAN": 5.31, "PBEsol": 4.94, "RPBE": 5.1}, {"member": "amorphous WN", "note": "Its record has doubts on 2 of 6 places.", "r²SCAN": 4.85, "PBEsol": 4.26, "RPBE": 4.7}], "agreement": {"margin": 0.05, "all methods": {"on_each_member's_sign": {"agree": 3, "disagree": 0}, "on_each_pair's_order": {"agree": 2, "disagree": 0, "too_close_to_tell": 1}}, "PBEsol against r²SCAN": {"on_each_member's_sign": {"agree": 3, "disagree": 0}, "on_each_pair's_order": {"agree": 2, "disagree": 0, "too_close_to_tell": 1}, "mean_difference": -0.47, "mean_absolute_difference_as_percent_of_the_mean_size": 9.1, "mean_absolute_difference_in_changes_between_members_as_percent_of_their_mean_size": 39.3}, "RPBE against r²SCAN": {"on_each_member's_sign": {"agree": 3, "disagree": 0}, "on_each_pair's_order": {"agree": 2, "disagree": 0, "too_close_to_tell": 1}, "mean_difference": -0.21, "mean_absolute_difference_as_percent_of_the_mean_size": 4.0, "mean_absolute_difference_in_changes_between_members_as_percent_of_their_mean_size": 21.4}}}]}